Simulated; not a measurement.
{"material": "amorphous Al₀.₉Ga₀.₁O₁.₀₉N₀.₂₇ on GaN", "family": "amorphous insulators on GaN and silicon carbide", "design": {"channel": "GaN", "host": "Al", "guest": "Ga", "share": 0.1, "nitrogen": 0.2}, "what": "one cell of amorphous Al₀.₉Ga₀.₁O₁.₀₉N₀.₂₇", "formula": "Al47Ga5N14O57", "method": "Quenched from the melt with the learned potential PET-MAD, which also gave the vibrations, and relaxed with its cell in r²SCAN (our DFT code). The gap with vibrations is from one snapshot, so its difference from the gap at rest is noisy. A gap is at Γ. It passes over one filled level for every 20 anions, and up to as many empty ones that are spread over fewer than ten atoms. The optical permittivity is from r²SCAN in VASP.", "check_against_measurements": {"summary": "Barriers for holes were compared with 18 photoemission values from three groups, mostly of simple oxides on GaN. A change of insulator within one group's values was 0.63 eV off, against 1.03 eV for predicting no change, but among the metal oxides alone it was hardly better than predicting no change. Barriers for electrons failed the same check (1.6 eV off, no better than no change), and oxynitrides, the interface's own dipole and the other properties are unchecked.", "properties": {"barrier for holes": {"bar": "missed, with an error in a change of 0.63 eV, where 0.5 was allowed and predicting no change gives 1.03", "least_change_taken_as_resolved": "0.65 eV"}}, "failed": {"barrier for electrons": "an error in a change of 1.63 eV, against a bar of 0.50 and 1.60 for predicting no change"}}, "known_limit": "Against 12 measured cases on GaN and SiC, ten of this method's conduction edges were within about 0.8 eV, as often high as low. MgO's was about 3 eV too low, and that of an oxide of Al and Ti 1.5 eV too high. So a change in the barrier for electrons between insulators was no better than predicting none.", "caveats": ["By our own rule, a cell is partly crystallised if its cations' strongest Bragg peak is over half a perfect crystal's. Glassy ones have 0.15 to 0.4 of it, and some lie between.", "The hybrid's gaps of these glasses can miss those of real films by about 2 eV either way. Silica's is 9.9 eV against a measured 8.9 (Afanas'ev and Stesmans, 2000), and MgO's barriers on GaN are 2.3 eV for holes and 0.1 for electrons, against a measured 1.2 and 2.8 (Supardan and colleagues, 2019)."], "quench_ps": 14.4, "partly_crystallised": false, "gap_ev": {"r2scan": 3.678, "hse06": 4.629, "dielectric_dependent_pbe0": 6.092, "dielectric_dependent_pbe0_with_vibrations": 6.075}, "cations": {"Al": {"anions_around": 4.298, "median_bond_angstrom": 1.84}, "Ga": {"anions_around": 4.2, "median_bond_angstrom": 1.907}}, "largest_force_left_ev_angstrom": 0.052, "structure_from_learned_potential": {"lattice_angstrom": [[11.272, 0.0, 0.0], [0.0, 11.272, 0.0], [0.0, 0.0, 11.272]], "sites_fractional": [["Ga", 0.8204, 0.6223, 0.563], ["O", 0.1178, 0.6334, 0.7941], ["Al", 0.4876, 0.9351, 0.4523], ["N", 0.4086, 0.25, 0.4291], ["Al", 0.7878, 0.4665, 0.1983], ["O", 0.0717, 0.6067, 0.4773], ["O", 0.8943, 0.769, 0.5236], ["Al", 0.168, 0.2388, 0.1189], ["Al", 0.7867, 0.0458, 0.6781], ["O", 0.912, 0.1406, 0.2434], ["O", 0.5254, 0.929, 0.7824], ["O", 0.2051, 0.3962, 0.4696], ["Al", 0.5748, 0.7161, 0.4385], ["Al", 0.5195, 0.3743, 0.5035], ["O", 0.1774, 0.085, 0.0637], ["Al", 0.6604, 0.3807, 0.0], ["O", 0.916, 0.8498, 0.0844], ["Ga", 0.3045, 0.7604, 0.5996], ["O", 0.0372, 0.038, 0.457], ["Al", 0.6753, 0.8932, 0.8009], ["O", 0.2778, 0.5932, 0.6035], ["O", 0.9734, 0.0094, 0.9376], ["O", 0.5664, 0.8669, 0.1763], ["Al", 0.1552, 0.8312, 0.2674], ["O", 0.2175, 0.6094, 0.0682], ["O", 0.88, 0.4879, 0.4886], ["Al", 0.0418, 0.4362, 0.4838], ["O", 0.4793, 0.2321, 0.1632], ["N", 0.4124, 0.7847, 0.4733], ["N", 0.3059, 0.8139, 0.2042], ["O", 0.8351, 0.323, 0.6551], ["Al", 0.9436, 0.1376, 0.5361], ["Al", 0.4066, 0.3476, 0.0786], ["O", 0.94, 0.0936, 0.691], ["O", 0.8235, 0.6303, 0.1939], ["O", 0.744, 0.8924, 0.6634], ["Al", 0.3912, 0.1502, 0.5634], ["Al", 0.0946, 0.5902, 0.3227], ["O", 0.2803, 0.0466, 0.5538], ["N", 0.1405, 0.8331, 0.6394], ["Al", 0.7899, 0.6192, 0.0329], ["O", 0.6336, 0.4421, 0.1766], ["Al", 0.1912, 0.5174, 0.7087], ["Ga", 0.8215, 0.9481, 0.9986], ["N", 0.8243, 0.3401, 0.287], ["O", 0.7148, 0.0205, 0.1089], ["Al", 0.7852, 0.891, 0.4824], ["O", 0.2923, 0.4127, 0.7818], ["Al", 0.2198, 0.2955, 0.8569], ["O", 0.4229, 0.0132, 0.3243], ["Al", 0.8979, 0.7726, 0.2182], ["O", 0.1351, 0.2151, 0.2797], ["Al", 0.3897, 0.879, 0.8595], ["Al", 0.6619, 0.1351, 0.4699], ["O", 0.0791, 0.9515, 0.214], ["O", 0.6293, 0.6455, 0.0604], ["O", 0.452, 0.4994, 0.454], ["N", 0.844, 0.8958, 0.3153], ["O", 0.5247, 0.0651, 0.5369], ["Al", 0.9334, 0.4215, 0.7134], ["Al", 0.4514, 0.3596, 0.7929], ["O", 0.6676, 0.6326, 0.525], ["O", 0.5377, 0.3954, 0.6681], ["O", 0.1093, 0.2103, 0.812], ["O", 0.6889, 0.8327, 0.9414], ["Al", 0.0511, 0.7535, 0.5235], ["Al", 0.5503, 0.5679, 0.176], ["O", 0.5002, 0.3807, 0.9477], ["N", 0.1897, 0.8457, 0.9498], ["N", 0.2596, 0.5936, 0.3227], ["Al", 0.4205, 0.9289, 0.1921], ["Al", 0.3676, 0.7151, 0.3243], ["O", 0.4295, 0.7901, 0.986], ["Al", 0.5784, 0.1217, 0.0782], ["Al", 0.8126, 0.3509, 0.4538], ["Al", 0.7213, 0.1822, 0.88], ["N", 0.6439, 0.1153, 0.3036], ["O", 0.9671, 0.2786, 0.4657], ["O", 0.6668, 0.1519, 0.7166], ["O", 0.0416, 0.4453, 0.313], ["Ga", 0.2583, 0.2926, 0.3557], ["O", 0.1468, 0.8393, 0.4212], ["O", 0.0442, 0.7171, 0.25], ["Al", 0.9653, 0.0092, 0.3071], ["Al", 0.9871, 0.2927, 0.27], ["O", 0.8852, 0.6804, 0.9333], ["Al", 0.278, 0.7492, 0.048], ["Al", 0.7643, 0.1991, 0.2187], ["O", 0.073, 0.4337, 0.645], ["N", 0.6327, 0.8701, 0.4157], ["O", 0.5693, 0.135, 0.9217], ["Al", 0.3021, 0.5201, 0.4651], ["O", 0.878, 0.2245, 0.9053], ["N", 0.6638, 0.2975, 0.5029], ["O", 0.4212, 0.5041, 0.1244], ["O", 0.0266, 0.311, 0.0975], ["N", 0.8069, 0.4552, 0.0326], ["O", 0.3291, 0.775, 0.7626], ["O", 0.5167, 0.6631, 0.2951], ["O", 0.6866, 0.3353, 0.844], ["Al", 0.578, 0.7903, 0.0399], ["Al", 0.1707, 0.7855, 0.7987], ["Al", 0.495, 0.0871, 0.7939], ["Al", 0.9842, 0.1288, 0.8383], ["N", 0.2925, 0.2624, 0.9926], ["O", 0.7652, 0.0218, 0.851], ["O", 0.9889, 0.4415, 0.8633], ["O", 0.6985, 0.2361, 0.0684], ["N", 0.7989, 0.0624, 0.5132], ["O", 0.4333, 0.0335, 0.0794], ["O", 0.3525, 0.0323, 0.8586], ["Al", 0.2773, 0.5211, 0.1767], ["Al", 0.9261, 0.3562, 0.9821], ["O", 0.8823, 0.5737, 0.7102], ["Ga", 0.0818, 0.9434, 0.0399], ["Al", 0.4852, 0.164, 0.3062], ["Al", 0.3148, 0.0978, 0.9942], ["Al", 0.68, 0.3115, 0.6794], ["Al", 0.9691, 0.6007, 0.841], ["Al", 0.6859, 0.9467, 0.266], ["Al", 0.158, 0.9615, 0.5273], ["O", 0.4189, 0.2066, 0.7178], ["O", 0.2709, 0.3622, 0.1936]]}, "structure_after_r2scan": {"lattice_angstrom": [[11.262, -0.029, -0.096], [-0.029, 11.466, -0.097], [-0.096, -0.097, 11.081]], "sites_fractional": [["Ga", 0.8233, 0.6227, 0.5617], ["O", 0.1204, 0.6335, 0.7958], ["Al", 0.4874, 0.9357, 0.454], ["N", 0.4058, 0.2465, 0.4295], ["Al", 0.7897, 0.4636, 0.2037], ["O", 0.0694, 0.609, 0.4767], ["O", 0.8941, 0.7689, 0.5244], ["Al", 0.1679, 0.2411, 0.1174], ["Al", 0.787, 0.0485, 0.6784], ["O", 0.9128, 0.1381, 0.2452], ["O", 0.5225, 0.9316, 0.7788], ["O", 0.2064, 0.4006, 0.47], ["Al", 0.5778, 0.7221, 0.4384], ["Al", 0.5174, 0.3695, 0.5014], ["O", 0.1794, 0.088, 0.0653], ["Al", 0.6599, 0.3791, 0.0042], ["O", 0.9092, 0.8486, 0.0838], ["Ga", 0.3054, 0.7596, 0.5995], ["O", 0.0386, 0.0375, 0.4584], ["Al", 0.6731, 0.8967, 0.7974], ["O", 0.2803, 0.5945, 0.6042], ["O", 0.9729, 0.0124, 0.941], ["O", 0.5685, 0.8669, 0.1733], ["Al", 0.154, 0.8299, 0.2648], ["O", 0.2201, 0.6091, 0.0627], ["O", 0.8798, 0.4863, 0.4893], ["Al", 0.0424, 0.4388, 0.4821], ["O", 0.4775, 0.2326, 0.1647], ["N", 0.4141, 0.786, 0.4749], ["N", 0.3056, 0.8132, 0.2035], ["O", 0.8337, 0.3273, 0.6521], ["Al", 0.9455, 0.1377, 0.5359], ["Al", 0.407, 0.3474, 0.0807], ["O", 0.9402, 0.094, 0.6926], ["O", 0.8222, 0.6283, 0.2002], ["O", 0.7447, 0.8967, 0.6602], ["Al", 0.3895, 0.1486, 0.5622], ["Al", 0.0925, 0.5909, 0.3202], ["O", 0.2826, 0.0418, 0.5563], ["N", 0.1416, 0.833, 0.6404], ["Al", 0.79, 0.613, 0.036], ["O", 0.6343, 0.4444, 0.1773], ["Al", 0.1942, 0.5193, 0.7094], ["Ga", 0.8207, 0.9501, 0.9998], ["N", 0.8243, 0.3356, 0.2884], ["O", 0.7152, 0.023, 0.1088], ["Al", 0.7859, 0.8923, 0.484], ["O", 0.2928, 0.412, 0.7809], ["Al", 0.2208, 0.2955, 0.8528], ["O", 0.4227, 0.0103, 0.3236], ["Al", 0.8958, 0.7719, 0.2178], ["O", 0.1359, 0.2176, 0.2794], ["Al", 0.3897, 0.8818, 0.8598], ["Al", 0.6616, 0.1352, 0.4701], ["O", 0.0796, 0.9501, 0.2129], ["O", 0.6294, 0.6446, 0.058], ["O", 0.4513, 0.4913, 0.4481], ["N", 0.8442, 0.8957, 0.3162], ["O", 0.5244, 0.067, 0.5377], ["Al", 0.9335, 0.4254, 0.7106], ["Al", 0.4526, 0.3572, 0.7934], ["O", 0.6696, 0.6368, 0.5234], ["O", 0.5363, 0.3921, 0.6676], ["O", 0.1078, 0.2111, 0.8119], ["O", 0.6873, 0.8319, 0.9361], ["Al", 0.0504, 0.7544, 0.5225], ["Al", 0.5516, 0.5684, 0.175], ["O", 0.5005, 0.3789, 0.95], ["N", 0.1899, 0.8472, 0.9511], ["N", 0.2586, 0.5959, 0.322], ["Al", 0.4219, 0.9257, 0.1885], ["Al", 0.3674, 0.716, 0.3233], ["O", 0.4294, 0.7917, 0.9858], ["Al", 0.5779, 0.1216, 0.081], ["Al", 0.8132, 0.3478, 0.4593], ["Al", 0.719, 0.1827, 0.8828], ["N", 0.6407, 0.1137, 0.3005], ["O", 0.9701, 0.2782, 0.4675], ["O", 0.6698, 0.1539, 0.7156], ["O", 0.0406, 0.4466, 0.3115], ["Ga", 0.2592, 0.2965, 0.3558], ["O", 0.1454, 0.8394, 0.4206], ["O", 0.0437, 0.7163, 0.2462], ["Al", 0.9652, 0.0076, 0.3061], ["Al", 0.987, 0.29, 0.2719], ["O", 0.8881, 0.6731, 0.9413], ["Al", 0.2778, 0.748, 0.0455], ["Al", 0.7653, 0.1952, 0.2189], ["O", 0.0739, 0.4374, 0.645], ["N", 0.6322, 0.8732, 0.4159], ["O", 0.5666, 0.1348, 0.9216], ["Al", 0.3047, 0.5211, 0.4639], ["O", 0.8768, 0.225, 0.9053], ["N", 0.6618, 0.2953, 0.5009], ["O", 0.4213, 0.5028, 0.1248], ["O", 0.0261, 0.3093, 0.097], ["N", 0.8078, 0.4526, 0.0357], ["O", 0.3297, 0.7741, 0.7649], ["O", 0.5161, 0.6651, 0.2941], ["O", 0.6849, 0.3332, 0.8459], ["Al", 0.5803, 0.7874, 0.0363], ["Al", 0.1708, 0.7847, 0.7987], ["Al", 0.4899, 0.0863, 0.7928], ["Al", 0.984, 0.1306, 0.8423], ["N", 0.2929, 0.2618, 0.9912], ["O", 0.7623, 0.0231, 0.8521], ["O", 0.9895, 0.442, 0.8644], ["O", 0.6978, 0.2351, 0.0688], ["N", 0.7995, 0.064, 0.5113], ["O", 0.4333, 0.0336, 0.0802], ["O", 0.3493, 0.0316, 0.8566], ["Al", 0.2774, 0.5219, 0.1737], ["Al", 0.9258, 0.3568, 0.9815], ["O", 0.8841, 0.575, 0.7117], ["Ga", 0.0864, 0.9475, 0.0388], ["Al", 0.4814, 0.1598, 0.3058], ["Al", 0.3153, 0.1, 0.9943], ["Al", 0.6796, 0.3105, 0.6799], ["Al", 0.9732, 0.599, 0.8459], ["Al", 0.6862, 0.9474, 0.2657], ["Al", 0.1579, 0.9595, 0.5299], ["O", 0.4163, 0.2066, 0.7191], ["O", 0.2702, 0.3654, 0.1933]]}, "run_times": ["r²SCAN and HSE06 on the channel's crystal in our DFT code (4 atoms): 11 s on 16 vCPUs (Intel Xeon).", "melt, quench and vibrations of the glass with PET-MAD, 6 runs (123 atoms): 2,858 to 3,251 s each on 4 vCPUs (AMD EPYC).", "r²SCAN relaxation of the glass in our DFT code, 6 runs (123 atoms): 129 to 983 s each on 16 vCPUs (Intel Xeon).", "levels of the glass in our DFT code, once with HSE06 and twice with dielectric-dependent PBE0, 6 runs (123 atoms): 217 to 362 s each on 16 vCPUs (Intel Xeon).", "melt and quench of the insulator on the channel with PET-MAD, 10 runs (311 atoms): 717 to 1,972 s each on 16 vCPUs (AMD EPYC, Intel Xeon).", "r²SCAN relaxation of the stack in our DFT code, 10 runs (401 atoms): 360 to 924 s each on 16 vCPUs (Intel Xeon)."]}